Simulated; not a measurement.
{"formula": "MoPd5Ag2", "space_group": "I4/mmm", "property": "Bader charges", "method": {"name": "r²SCAN, with Bader's analysis of the density", "program": "our DFT code", "known_error": "In our tests on over 100 crystals, our DFT code's and VASP's mean charges of an element differed by 0.01 e in the median, and by about 0.3 e at most, in perchlorates, where our DFT code's match a calculation with all the electrons."}, "notes": ["A Bader charge is not an oxidation state: in a salt it's usually smaller, and in an alloy it also counts how the atoms share the space.", "Our own script averages the atoms' charges, and gives any maximum of the density on a bond between two like atoms of a non-metal or metalloid to those atoms.", "Electrons between the atoms, as in an electride, count as an atom's unless the density has a maximum there.", "The remaining notes are on the crystal's structure and ground state.", "r²SCAN can give a metal moments that are too large, or that the real one lacks, and can choose the wrong order."], "values": {"mean_charges_e": {"Mo": 1.07, "Pd": -0.24, "Ag": 0.07}, "mean_basin_volumes_Å3": {"Mo": 13.4, "Pd": 15.7, "Ag": 16.0}}, "structure": {"cell": {"a": 3.967, "c": 15.731}, "sites": [["Mo", "2a", 0, 0, 0], ["Pd", "2b", 0, 0, 0.5], ["Pd", "8g", 0, 0.5, 0.118], ["Ag", "4e", 0, 0, 0.2523]], "relaxed_in": "r²SCAN", "starting_structure": "a calculated one from the Alexandria database"}, "ground_state": {"method": "r²SCAN", "program": "our DFT code", "energy_above_hull_meV_per_atom": 31, "magnetic_order": "antiferromagnetic"}, "run_times": {"this_property": ["Our DFT code, r²SCAN single point with Bader charges (16 atoms, 400 k-points, spin-polarised): 3.5 min on 16 vCPUs (Intel Xeon)."]}}